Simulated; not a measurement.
{"material": "amorphous SiO₂/largely crystalline HfO₂ with an oxide layer of 75% Lu and 25% La", "family": "dipole layers between amorphous silica and largely crystalline hafnia", "design": {"dopant": "La", "codopant": "Lu", "share": 75}, "added_cations_1e14_per_cm2": {"La": 1.81, "Lu": 5.44}, "method": "Learned potentials made this structure. NEP89 quenched the two films, and PET-MAD relaxed them, and then, with every mass set to 25 u, melted the middle of the stack at 5000 K, held it at 3200 K for 4.5 ps, cooled it to 1400 K in 9 ps and then to 100 K, and relaxed it. r²SCAN at 500 eV (PAW, Γ point, dipole correction) then relaxed it for up to 12 steps, towards 0.12 eV/Å. Atoms tagged 0 stayed where the potentials put them, and those tagged 2 moved as one body. The undoped stacks' and crystalline oxides' values were calculated beforehand in the DFT code, with the same PAW files. A threshold shift is the vacuum step of a blank, which is the same stack with a layer of HfO₂, less this stack's.", "check_against_measurements": "This method missed its check: for six elements, differences between mean shifts were 0.32 V off, where 0.25 was allowed and predicting no change gives 0.44. That supports a large change's direction, and not its size. The other quantities are unchecked. No measured shift was compared for Lu.", "limits": "There is no silicon channel, gate metal or fixed charge, and the layer was put at the interface by hand. The potentials have no explicit long-range electrostatics. PET-MAD's energies favour large dipoles more than r²SCAN's do, so it probably exaggerates differences between layers. The slab's free faces can set its gap. The melt's height is fixed by an assumed volume for each oxide, which the added thickness mostly repeats.", "note": "This is one small glass. Its step scatters from glass to glass by 0.6 to 1.2 V, depending on the layer, so only the mean of many is a prediction. A state's shares are as the DFT code divides it among the atoms, and another division would give other shares.", "zero_of_the_shifts": "The blank only adds HfO₂ to HfO₂, which should shift nothing, yet its vacuum step lies 0.26 ± 0.05 V from that of the stack with no layer, for an unknown cause. So the zero of these shifts is unsure by about that much, and those from the blank were mostly more negative than the measured ones.", "threshold_shift_of_all_cells_V": {"mean": -0.294, "standard_error": 0.073, "cells": 128, "mean_from_the_stack_with_no_layer": -0.029}, "r2SCAN": {"vacuum_step_hafnia_less_silica_eV": -1.756, "slab_gap_eV": 3.734, "highest_filled_state_shares": {"Si": 0.02, "O": 0.9, "Hf": 0.0, "Lu": 0.06, "La": 0.02}, "lowest_empty_state_shares": {"Si": 0.0, "O": 0.39, "Hf": 0.6, "Lu": 0.0, "La": 0.0}, "threshold_shift_V": 0.282, "largest_force_left_eV_per_angstrom": 0.306, "dopants": {"La": {"effective_coordination_number": 4.16, "oxygen_bond_angstrom": 2.337, "share_of_its_oxygens_on_Si": 0.33, "share_of_its_oxygens_on_Hf": 0.44}, "Lu": {"effective_coordination_number": 5.3, "oxygen_bond_angstrom": 2.234, "share_of_its_oxygens_on_Si": 0.46, "share_of_its_oxygens_on_Hf": 0.5}}, "Si_O_Si_bridges": 43, "oxygens_on_one_Si": 11, "O_O_bonds": 0}, "structure_from_the_learned_potentials": {"cell_angstrom": [10.5, 10.5, 29.0], "elements": "Si Si O O O O O Si O O Si O O O Si O O O Si O O Si Si O O O O Si O O O O Si O Si O Si O Si O O O O O Si O Si Si Si O O Si Si O O O O O O Si O O O O O Si O Si Si O Si O O O O Hf O Hf Hf Hf O O O O O O Hf Hf Hf O O O Hf Hf Hf O O O O O Hf O O O O Hf Hf O O Hf O Hf O O O Hf Hf O O O Hf Hf O O Hf O Hf Hf O Hf O Hf O O O O O O O O O O O O Lu O O O Lu O La O O Lu O O O La Lu Lu O O Lu O", "tags": "00011101010000001100100100011011000111101101111110000000010110110001011022212212211211211212211211212222111122221212121212111122212211111111222211111111111111111111", "positions_angstrom": [[7.484, 8.54, 6.12], [7.099, 0.85, 6.109], [1.597, 6.34, 5.778], [6.326, 1.148, 12.937], [5.494, 4.631, 12.026], [10.009, 9.086, 11.373], [4.735, 9.194, 8.787], [3.409, 10.352, 11.096], [6.748, 2.186, 5.242], [7.814, 10.39, 11.528], [2.865, 2.581, 6.245], [6.34, 3.605, 7.353], [8.898, 7.745, 6.167], [1.711, 3.65, 5.808], [1.023, 4.974, 6.419], [5.766, 0.5, 7.008], [2.844, 4.851, 12.493], [9.402, 4.209, 13.212], [5.43, 6.338, 5.884], [4.28, 2.982, 5.605], [6.262, 2.345, 10.824], [6.027, 9.98, 8.259], [9.657, 0.68, 7.939], [10.041, 2.363, 11.418], [5.428, 6.012, 7.499], [2.886, 7.628, 7.735], [1.308, 4.886, 8.021], [4.335, 4.531, 13.169], [1.569, 6.216, 10.312], [9.919, 5.189, 6.228], [6.55, 0.31, 9.521], [1.434, 6.892, 12.833], [6.574, 5.019, 8.136], [10.076, 2.051, 8.733], [5.82, 3.424, 5.812], [1.639, 3.008, 10.057], [6.373, 0.722, 11.181], [4.298, 2.963, 13.686], [2.467, 6.317, 11.691], [6.456, 7.503, 5.454], [3.444, 1.155, 10.122], [10.063, 4.57, 9.815], [7.07, 8.876, 7.668], [3.866, 7.037, 11.544], [5.607, 3.778, 10.627], [6.488, 4.808, 9.723], [9.9, 2.643, 13.028], [5.519, 1.875, 14.131], [8.747, 9.394, 10.454], [3.097, 2.569, 7.844], [2.08, 8.963, 5.649], [1.762, 10.338, 6.479], [2.645, 7.499, 6.13], [8.332, 1.097, 7.129], [2.472, 10.2, 7.923], [7.482, 9.965, 5.308], [10.321, 6.966, 8.178], [2.716, 9.097, 10.216], [4.007, 6.961, 5.441], [0.533, 5.744, 9.151], [2.536, 10.403, 12.406], [2.395, 1.121, 5.724], [9.306, 10.091, 9.081], [4.144, 3.665, 9.962], [0.201, 0.15, 6.808], [9.241, 6.435, 7.057], [7.943, 5.784, 7.748], [0.026, 2.985, 9.988], [3.154, 8.936, 8.657], [1.071, 1.107, 17.906], [3.058, 2.569, 9.456], [5.884, 4.93, 5.156], [5.496, 4.17, 21.828], [5.498, 7.671, 21.821], [8.023, 0.677, 22.022], [1.605, 7.715, 19.444], [8.02, 7.675, 22.019], [4.239, 0.67, 23.405], [5.39, 0.783, 19.753], [9.489, 4.173, 23.417], [2.769, 7.668, 22.012], [10.292, 4.62, 15.694], [6.358, 5.879, 19.969], [0.249, 0.684, 21.823], [9.239, 2.498, 16.69], [1.34, 3.773, 18.05], [4.241, 4.169, 23.41], [3.977, 10.478, 16.558], [7.383, 9.64, 17.721], [5.529, 2.423, 23.785], [3.789, 0.434, 18.591], [0.245, 4.171, 21.834], [9.489, 7.674, 23.406], [7.66, 5.799, 17.878], [0.247, 4.223, 19.681], [3.09, 2.416, 23.839], [1.309, 9.575, 20.168], [9.507, 2.5, 19.733], [0.281, 9.425, 23.768], [0.602, 7.933, 17.858], [1.658, 9.421, 22.301], [0.247, 7.67, 21.823], [2.773, 0.674, 22.014], [3.09, 9.419, 23.826], [1.411, 5.837, 20.181], [0.175, 0.75, 19.67], [5.51, 3.997, 19.641], [2.33, 4.34, 15.416], [8.34, 5.929, 23.838], [9.493, 0.675, 23.408], [5.5, 0.681, 21.826], [1.654, 2.421, 22.313], [7.642, 7.754, 18.319], [5.529, 9.422, 23.772], [4.095, 3.982, 18.208], [6.905, 5.923, 22.31], [2.826, 2.339, 18.618], [8.021, 4.174, 22.031], [0.77, 2.688, 13.959], [3.091, 5.924, 23.836], [5.46, 7.591, 19.109], [6.908, 9.425, 22.309], [1.481, 2.372, 20.212], [9.264, 5.115, 18.814], [8.131, 2.246, 18.322], [6.758, 2.384, 20.162], [4.238, 7.668, 23.4], [1.653, 5.918, 22.313], [8.342, 9.424, 23.837], [0.9, 3.074, 16.206], [0.28, 5.926, 23.784], [6.905, 2.425, 22.315], [3.539, 7.721, 19.129], [5.465, 8.986, 17.084], [6.247, 9.422, 19.871], [4.216, 2.438, 20.132], [6.881, 3.867, 18.069], [5.583, 6.324, 17.486], [8.986, 0.175, 18.633], [8.176, 9.753, 15.987], [8.342, 2.423, 23.844], [5.529, 5.922, 23.777], [0.281, 2.42, 23.787], [2.77, 4.17, 22.028], [0.909, 4.979, 13.928], [6.726, 8.246, 13.752], [5.037, 10.137, 11.414], [4.956, 0.647, 14.998], [5.994, 7.111, 15.435], [3.143, 2.054, 16.569], [0.26, 9.666, 16.457], [7.772, 8.13, 10.276], [2.484, 9.54, 15.904], [8.175, 10.113, 13.848], [4.782, 5.496, 14.422], [6.486, 0.998, 18.001], [6.296, 2.906, 15.148], [6.034, 7.761, 11.618], [8.324, 3.784, 15.107], [4.284, 3.899, 16.078], [8.834, 1.734, 13.821], [10.192, 9.478, 14.228], [1.0, 9.025, 12.716], [7.623, 5.76, 15.872]]}, "structure_after_r2SCAN": {"cell_angstrom": [10.5, 10.5, 29.0], "elements": "Si Si O O O O O Si O O Si O O O Si O O O Si O O Si Si O O O O Si O O O O Si O Si O Si O Si O O O O O Si O Si Si Si O O Si Si O O O O O O Si O O O O O Si O Si Si O Si O O O O Hf O Hf Hf Hf O O O O O O Hf Hf Hf O O O Hf Hf Hf O O O O O Hf O O O O Hf Hf O O Hf O Hf O O O Hf Hf O O O Hf Hf O O Hf O Hf Hf O Hf O Hf O O O O O O O O O O O O Lu O O O Lu O La O O Lu O O O La Lu Lu O O Lu O", "tags": "00011101010000001100100100011011000111101101111110000000010110110001011022212212211211211212211211212222111122221212121212111122212211111111222211111111111111111111", "positions_angstrom": [[7.484, 8.54, 6.12], [7.099, 0.85, 6.109], [1.597, 6.34, 5.778], [6.14, 1.159, 12.916], [5.364, 4.683, 11.977], [10.191, 9.397, 11.443], [4.735, 9.194, 8.787], [3.406, 10.36, 11.076], [6.748, 2.186, 5.242], [7.794, 10.469, 11.507], [2.865, 2.581, 6.245], [6.34, 3.605, 7.353], [8.898, 7.745, 6.167], [1.711, 3.65, 5.808], [1.023, 4.974, 6.419], [5.766, 0.5, 7.008], [2.629, 4.931, 12.386], [9.195, 4.259, 12.98], [5.43, 6.338, 5.884], [4.28, 2.982, 5.605], [6.248, 2.377, 10.808], [6.027, 9.98, 8.259], [9.657, 0.68, 7.939], [9.896, 2.342, 11.29], [5.428, 6.012, 7.499], [2.886, 7.628, 7.735], [1.308, 4.886, 8.021], [4.109, 4.544, 13.029], [1.524, 6.32, 10.273], [9.919, 5.189, 6.228], [6.544, 0.338, 9.491], [1.296, 7.03, 12.799], [6.574, 5.019, 8.136], [10.076, 2.051, 8.733], [5.82, 3.424, 5.812], [1.619, 3.001, 10.069], [6.322, 0.733, 11.131], [4.03, 2.945, 13.379], [2.355, 6.456, 11.673], [6.456, 7.503, 5.454], [3.466, 1.165, 10.099], [10.065, 4.592, 9.802], [7.07, 8.876, 7.668], [3.785, 7.113, 11.618], [5.564, 3.796, 10.606], [6.462, 4.85, 9.73], [9.683, 2.687, 12.85], [5.175, 1.9, 13.996], [8.886, 9.488, 10.546], [3.097, 2.569, 7.844], [2.08, 8.963, 5.649], [1.762, 10.338, 6.479], [2.645, 7.499, 6.13], [8.332, 1.097, 7.129], [2.472, 10.2, 7.923], [7.482, 9.965, 5.308], [10.321, 6.966, 8.178], [2.723, 9.106, 10.207], [4.007, 6.961, 5.441], [0.524, 5.763, 9.135], [2.562, 10.505, 12.396], [2.395, 1.121, 5.724], [9.308, 10.109, 9.089], [4.115, 3.688, 9.925], [0.201, 0.15, 6.808], [9.241, 6.435, 7.057], [7.943, 5.784, 7.748], [0.011, 3.005, 9.946], [3.154, 8.936, 8.657], [0.516, 0.632, 17.824], [3.036, 2.572, 9.452], [5.884, 4.93, 5.156], [4.687, 3.82, 21.61], [4.69, 7.321, 21.604], [7.215, 0.327, 21.805], [0.926, 7.357, 19.234], [7.212, 7.325, 21.802], [3.431, 0.32, 23.188], [4.694, 0.456, 19.499], [8.68, 3.823, 23.2], [1.961, 7.317, 21.795], [9.978, 4.559, 15.449], [5.594, 5.557, 19.765], [-0.56, 0.333, 21.606], [8.538, 2.412, 16.515], [0.658, 3.398, 17.83], [3.432, 3.818, 23.193], [3.369, 10.354, 16.138], [6.691, 9.369, 17.488], [4.721, 2.072, 23.568], [3.198, 0.134, 18.199], [-0.564, 3.821, 21.617], [8.681, 7.324, 23.189], [6.966, 5.486, 17.682], [-0.459, 3.861, 19.439], [2.281, 2.066, 23.622], [0.536, 9.193, 19.966], [8.785, 2.173, 19.492], [-0.528, 9.075, 23.551], [0.028, 7.516, 17.591], [0.849, 9.071, 22.084], [-0.562, 7.319, 21.606], [1.965, 0.324, 21.797], [2.282, 9.068, 23.609], [0.662, 5.489, 19.969], [-0.559, 0.421, 19.479], [4.748, 3.657, 19.486], [2.078, 4.408, 15.301], [7.531, 5.579, 23.621], [8.684, 0.324, 23.191], [4.691, 0.331, 21.608], [0.845, 2.071, 22.096], [6.837, 7.446, 18.074], [4.72, 9.072, 23.555], [3.329, 3.759, 18.148], [6.097, 5.573, 22.093], [2.117, 1.975, 18.398], [7.212, 3.824, 21.814], [0.584, 2.733, 13.727], [2.282, 5.573, 23.619], [4.758, 7.235, 18.893], [6.099, 9.075, 22.092], [0.748, 2.045, 20.006], [8.518, 4.755, 18.626], [7.437, 2.023, 18.048], [6.014, 2.054, 19.95], [3.429, 7.318, 23.183], [0.844, 5.568, 22.096], [7.533, 9.074, 23.62], [0.725, 3.067, 15.827], [-0.529, 5.575, 23.567], [6.097, 2.074, 22.098], [2.851, 7.399, 18.89], [4.846, 8.786, 16.608], [5.494, 9.076, 19.623], [3.477, 2.036, 19.919], [6.066, 3.598, 17.845], [4.869, 5.975, 17.159], [8.321, -0.137, 18.366], [7.608, 9.398, 15.817], [7.533, 2.073, 23.627], [4.72, 5.572, 23.56], [-0.527, 2.07, 23.57], [1.961, 3.82, 21.811], [0.63, 5.09, 13.737], [6.501, 8.165, 13.502], [5.033, 10.107, 11.341], [4.522, 0.681, 14.816], [5.676, 7.134, 15.174], [2.526, 1.914, 16.332], [-0.37, 9.409, 16.384], [8.003, 8.152, 10.412], [1.854, 9.518, 15.308], [7.793, 10.135, 13.747], [4.491, 5.476, 14.31], [5.834, 0.709, 17.77], [5.899, 2.923, 15.051], [6.035, 7.639, 11.351], [8.004, 3.715, 14.87], [4.059, 4.104, 16.129], [8.614, 1.825, 13.694], [9.769, 9.58, 14.182], [1.012, 9.23, 13.031], [7.184, 5.62, 15.727]]}, "run_times": ["melt and quench of 2 cells with the learned potential PET-MAD, 64 runs (164 atoms): 2,063 to 4,478 s each on 4 vCPUs (AMD EPYC, Intel Xeon).", "r²SCAN relaxation, 128 runs (164 atoms): 134 to 1,118 s each on 16 vCPUs (AMD EPYC, Intel Xeon).", "HSE06 single point, 4 runs (164 atoms): 460 to 933 s each on 16 vCPUs (AMD EPYC, Intel Xeon)."]}